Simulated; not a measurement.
{"material": "amorphous Si₇₄Zr₂₁B₅ oxynitride with 19% N", "family": "silicate glasses and oxynitrides", "design": {"base": "Si", "second": "B", "second_percent": 5, "third": "Zr", "third_percent": 21, "fourth": null, "fourth_percent": 0, "nitrogen": 19}, "nominal_atomic_percent": {"B": 1.78, "N": 12.22, "O": 52.11, "Si": 26.39, "Zr": 7.49}, "method": "One cell of this glass, which learned potentials quenched from the melt and DFT then relaxed. One cell's values scatter about the glass's. Springs kept the hot anions from pairing. So fast a quench leaves more disorder than a real glass has, and the composition may really crystallise or unmix. VASP then calculated the cells in r²SCAN+rVV10 at one k-point, without spin. A cell counts as relaxed if no force is over 0.15 eV/Å. A learned potential proposes how the ions follow a strain or a field, and directions in which it slides are pinned. That can leave one cell's modulus a fifth too high. The moduli are Voigt's averages, an upper bound. Neighbours are counted within 1.32 times the cation's usual distance to its three nearest anions, and their means are over the cations. The mean bond length averages each kind of bond's median. The formation energy is from the elements' crystals and molecules, whose runs had their own cutoff and k-meshes, with no correction. The electrons' responses are plain r²SCAN's. The spectrum is of independent electrons on a finer mesh, with the empty bands raised by HSE06's shift. Tauc's line is fitted where α is 30,000 to 200,000 per cm, and no gap is given where it ends well below the cells' lowest transitions. The index is at 633 nm, from ε∞ in a finite field, with that spectrum's dispersion.", "check_against_measurements": {"summary": "Against measurements on dense films and bulk glasses of oxides and oxynitrides, this method's mean error, and its root-mean-square error in a change, were: density 1% low and 5% (45 cases); Young's modulus 18% low and 21% (29 cases); index 1% high and 3% (34 cases); dielectric constant κ 3% low and 37% (76 cases); Tauc gap 13% low and 23% (31 cases, and 1 with no value). Over amorphous materials of all sorts, they were 1% high and 2% for 50 bond lengths, and 1% high and 13% for 53 coordination numbers. No formation energy or thermal conductivity was compared.", "properties": {"density": {"bar": "met", "least_change_taken_as_resolved": "12%"}, "Young's modulus": {"bar": "missed, with an error in a change of 21% (23% among films), against a bar of 11% and 64% for predicting no change", "least_change_taken_as_resolved": "26%"}, "refractive index": {"bar": "missed, with an error in a change of 4.1% among films, against a bar of 3.5% and 19% for predicting no change", "least_change_taken_as_resolved": "7%"}, "dielectric constant κ": {"bar": "missed, with an error in a change of 37% (45% among films), against a bar of 15% and 90% for predicting no change", "least_change_taken_as_resolved": "57%"}, "Tauc gap": {"bar": "missed, with an error in a change of 23%, against a bar of 9% and 39% for predicting no change", "least_change_taken_as_resolved": "26%"}, "mean bond length": {"bar": "missed, with an error in a change of 2.7% among films, against a bar of 2% and 22% for predicting no change", "least_change_taken_as_resolved": "4%"}, "mean coordination number": {"bar": "missed, with an error in a change of 13% (15% among films), against a bar of 10% and 69% for predicting no change", "least_change_taken_as_resolved": "17%"}}}, "atoms_in_the_cell": {"B": 2, "N": 12, "O": 53, "Si": 26, "Zr": 8}, "density_g_per_cm3": 2.993, "youngs_modulus_gpa": 89.71, "mean_coordination": 4.278, "mean_bond_length_angstrom": 1.768, "formation_energy_ev_per_atom": -2.664, "bulk_modulus_gpa": 70.181, "shear_modulus_gpa": 34.853, "failures": [], "structure_from_the_learned_potential": {"cubic_cell_side_angstrom": 11.163, "positions_angstrom": {"B": [[2.959, 0.818, 10.456], [10.568, 0.822, 5.703]], "N": [[2.42, 5.092, 1.714], [9.713, 8.335, 10.167], [3.688, 5.232, 10.375], [0.517, 5.98, 6.173], [5.962, 1.161, 8.042], [1.212, 3.821, 4.345], [0.808, 6.353, 10.58], [6.528, 5.038, 10.3], [8.792, 7.056, 3.633], [2.969, 10.655, 3.481], [11.135, 2.018, 6.355], [3.549, 0.578, 0.619]], "O": [[7.567, 1.091, 3.648], [4.991, 0.909, 4.508], [2.643, 2.107, 2.599], [9.877, 4.208, 7.285], [1.677, 0.466, 10.206], [8.774, 9.41, 4.996], [4.734, 6.374, 1.48], [5.76, 1.874, 10.642], [5.01, 3.577, 8.685], [4.985, 6.161, 8.103], [3.596, 1.422, 9.405], [7.629, 7.143, 9.134], [7.731, 6.983, 0.776], [10.713, 2.713, 9.231], [2.898, 7.564, 11.12], [7.502, 11.102, 6.523], [10.296, 0.593, 4.377], [7.006, 2.669, 6.086], [3.657, 10.681, 6.215], [5.718, 8.603, 6.971], [1.931, 3.816, 6.982], [4.143, 8.218, 4.608], [6.023, 10.606, 0.414], [8.56, 2.663, 10.909], [10.477, 7.67, 1.389], [8.071, 4.382, 1.871], [6.888, 7.308, 5.044], [7.254, 9.465, 3.108], [10.372, 0.775, 10.934], [5.699, 5.079, 5.719], [0.458, 9.598, 0.184], [2.251, 6.242, 8.355], [10.173, 10.98, 6.591], [9.373, 10.066, 1.468], [1.976, 7.843, 3.166], [7.341, 9.679, 9.596], [0.062, 5.605, 2.619], [2.492, 1.647, 5.361], [8.978, 6.436, 6.311], [10.429, 6.563, 8.381], [8.758, 1.867, 7.784], [4.736, 10.048, 9.283], [5.81, 1.49, 1.955], [5.959, 3.228, 3.824], [9.313, 5.682, 10.611], [1.057, 0.397, 1.65], [4.947, 3.797, 1.168], [11.071, 3.101, 0.749], [8.823, 8.993, 7.611], [5.489, 8.171, 10.899], [3.012, 5.985, 5.802], [7.992, 4.635, 4.691], [4.039, 8.858, 1.926]], "Si": [[8.181, 6.189, 4.958], [0.581, 0.042, 0.141], [2.402, 6.289, 9.982], [5.227, 0.81, 0.633], [10.134, 9.005, 0.513], [3.312, 8.877, 3.409], [5.086, 5.093, 9.305], [3.46, 0.424, 4.897], [4.354, 7.766, 0.79], [10.135, 2.402, 10.752], [3.963, 5.015, 0.939], [8.406, 8.564, 9.107], [5.069, 2.045, 9.122], [1.411, 2.821, 5.733], [7.319, 1.512, 7.156], [10.449, 6.716, 9.962], [5.89, 9.617, 10.314], [10.179, 2.671, 7.695], [7.782, 8.353, 4.082], [8.829, 10.115, 6.492], [2.607, 0.564, 2.126], [7.682, 6.241, 10.49], [6.049, 1.648, 3.548], [1.973, 5.463, 6.967], [6.594, 3.908, 5.14], [10.243, 5.747, 7.024]], "Zr": [[4.965, 6.923, 6.173], [1.247, 6.886, 1.41], [6.896, 3.534, 0.56], [8.826, 10.843, 3.24], [1.369, 5.832, 4.329], [9.121, 6.025, 1.895], [1.238, 3.5, 2.243], [5.208, 10.402, 7.386]]}}, "structure_relaxed_by_dft": {"cubic_cell_side_angstrom": 11.149, "positions_angstrom": {"B": [[2.958, 0.798, 10.428], [10.566, 0.833, 5.705]], "N": [[2.403, 5.092, 1.718], [9.692, 8.316, 10.151], [3.68, 5.224, 10.369], [0.525, 5.983, 6.176], [5.959, 1.158, 8.032], [1.199, 3.835, 4.347], [0.809, 6.347, 10.571], [6.515, 5.012, 10.296], [8.777, 7.064, 3.613], [2.964, 10.652, 3.479], [11.13, 2.025, 6.359], [3.548, 0.577, 0.612]], "O": [[7.566, 1.114, 3.687], [4.99, 0.901, 4.521], [2.641, 2.117, 2.588], [9.858, 4.201, 7.27], [1.681, 0.425, 10.178], [8.771, 9.411, 4.974], [4.718, 6.364, 1.493], [5.743, 1.868, 10.626], [4.991, 3.577, 8.664], [4.976, 6.166, 8.104], [3.588, 1.421, 9.382], [7.623, 7.116, 9.111], [7.716, 6.963, 0.779], [10.693, 2.726, 9.236], [2.899, 7.559, 11.097], [7.495, 11.083, 6.515], [10.301, 0.613, 4.37], [7.012, 2.665, 6.075], [3.632, 10.657, 6.216], [5.73, 8.596, 6.967], [1.945, 3.824, 6.983], [4.148, 8.222, 4.6], [6.031, 10.587, 0.408], [8.535, 2.62, 10.929], [10.45, 7.64, 1.383], [8.042, 4.362, 1.881], [6.872, 7.318, 5.03], [7.235, 9.493, 3.103], [10.361, 0.747, 10.899], [5.71, 5.079, 5.725], [0.467, 9.551, 0.199], [2.26, 6.261, 8.346], [10.164, 10.97, 6.583], [9.36, 10.044, 1.465], [1.978, 7.863, 3.15], [7.319, 9.66, 9.549], [0.069, 5.607, 2.625], [2.494, 1.66, 5.348], [8.965, 6.431, 6.292], [10.404, 6.544, 8.374], [8.754, 1.856, 7.783], [4.711, 10.036, 9.275], [5.815, 1.474, 1.961], [5.936, 3.23, 3.822], [9.3, 5.661, 10.607], [1.058, 0.391, 1.636], [4.92, 3.778, 1.178], [11.039, 3.081, 0.758], [8.822, 8.966, 7.583], [5.489, 8.146, 10.876], [3.012, 5.997, 5.79], [7.988, 4.634, 4.665], [4.047, 8.86, 1.917]], "Si": [[8.166, 6.195, 4.937], [0.583, 0.014, 0.13], [2.401, 6.283, 9.972], [5.224, 0.8, 0.635], [10.111, 8.98, 0.511], [3.316, 8.887, 3.403], [5.077, 5.086, 9.299], [3.448, 0.424, 4.898], [4.356, 7.757, 0.79], [10.114, 2.376, 10.745], [3.942, 5.003, 0.95], [8.391, 8.542, 9.076], [5.057, 2.046, 9.103], [1.414, 2.834, 5.729], [7.318, 1.508, 7.148], [10.435, 6.7, 9.951], [5.88, 9.597, 10.292], [10.171, 2.669, 7.693], [7.766, 8.36, 4.059], [8.825, 10.1, 6.476], [2.607, 0.571, 2.117], [7.667, 6.221, 10.474], [6.041, 1.646, 3.558], [1.98, 5.471, 6.965], [6.596, 3.905, 5.133], [10.229, 5.741, 7.01]], "Zr": [[4.969, 6.921, 6.164], [1.239, 6.901, 1.406], [6.868, 3.503, 0.58], [8.834, 10.866, 3.23], [1.366, 5.849, 4.329], [9.106, 5.996, 1.89], [1.229, 3.497, 2.251], [5.2, 10.394, 7.376]]}}, "run_times": ["melt and quench on the learned potential PET-MAD-S 1.6 (with VASP's single points, to correct its pressure), 6 runs (98 to 101 atoms): 10,072 to 12,239 s each on 4 vCPUs (AMD EPYC).", "r²SCAN+rVV10 relaxation in VASP, 6 runs (98 to 101 atoms): 242 to 952 s each on 16 vCPUs (AMD EPYC, Intel Xeon).", "r²SCAN response to a field in VASP, 4 runs (98 to 101 atoms): 799 to 1,917 s each on 16 vCPUs (AMD EPYC, Intel Xeon).", "r²SCAN+rVV10 force constants in VASP, 4 runs (98 to 101 atoms): 268 to 687 s each on 16 vCPUs (AMD EPYC).", "r²SCAN+rVV10 elastic constants in VASP, 6 runs (98 to 101 atoms): 547 to 1,282 s each on 16 vCPUs (AMD EPYC, Intel Xeon).", "HSE06 levels in VASP, 4 runs (98 to 101 atoms): 141 to 304 s each on 16 vCPUs (AMD EPYC, Intel Xeon).", "r²SCAN optical spectrum in VASP, 4 runs (98 to 101 atoms): 346 to 1,147 s each on 16 vCPUs (AMD EPYC, Intel Xeon)."]}